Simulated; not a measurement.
{"formula": "Cr3RhS6", "space_group": "R-3", "property": "electronic permittivity and Born charges", "method": {"name": "HSE06 perturbation theory, with the ions held, on the structure from r²SCAN, in its magnetic order", "program": "dft", "known_error": "In our tests of HSE06 on 15 magnetic insulators, beside four in which it gave no value or didn't finish, the electronic permittivity was typically 6% from the measured one, and no crystal's mean error was much over 10%, except in two compounds of Eu, whose values were 20 and 51% too high, but no tested crystal had a moment on a 4d or 5d metal."}, "notes": ["The indices and the reflectance, at normal incidence, hold well below the gap and above the vibrations, and the polarisability is by Clausius and Mossotti's relation. A single permittivity is a mean over directions, and the single index and the reflectance follow from the mean electronic permittivity. The principal indices are listed lowest first, and the birefringence is their spread.", "Tensors have x along a and y in the plane of a and b, and a Born tensor is that of the atom at its site's listed position, with a row for each direction of the field. An element's sites are numbered in the structure's order.", "The structure's stability wasn't tested in HSE06.", "The remaining notes are on the crystal's structure and ground state.", "r²SCAN can choose the wrong magnetic order, or give one to a crystal that really has none."], "caution": "Some of these results are doubtful; see the notes after them.", "values": {"electronic_permittivity": 11.9, "refractive_index": 3.45, "principal_refractive_indices": [3.389, 3.389, 3.578], "birefringence": 0.189, "reflectance_below_the_gap": 0.303, "electronic_polarisability_Å3_per_formula_unit": 32.0, "electronic_permittivity_tensor": [[11.5, 0, 0], [0, 11.5, 0], [0, 0, 12.8]], "born_charges_e": [{"site": "Cr1", "mean": 2.63, "tensor": [[2.94, -1.5, 0], [1.5, 2.94, 0], [0, 0, 2.0]]}, {"site": "Cr2", "mean": 2.46, "tensor": [[2.78, 0.63, 0], [-0.63, 2.78, 0], [0, 0, 1.84]]}, {"site": "Rh", "mean": 1.58, "tensor": [[0.64, 0.01, 0], [-0.01, 0.64, 0], [0, 0, 3.46]]}, {"site": "S", "mean": -1.52, "tensor": [[-1.16, -0.73, 0.24], [-0.81, -1.88, 0.33], [0.57, 0.54, -1.52]]}]}, "structure": {"cell": {"a": 5.936, "c": 16.8}, "sites": [["Cr", "3a", 0, 0, 0], ["Cr", "6c", 0, 0, 0.3223], ["Rh", "3b", 0, 0, 0.5], ["S", "18f", 0.0111, 0.3531, 0.2537]], "relaxed_in": "r²SCAN", "starting_structure": "a calculated one from the Alexandria database"}, "ground_state": {"method": "r²SCAN", "program": "dft", "energy_above_hull_meV_per_atom": 30, "magnetic_order": "ferrimagnetic"}, "notes_on_the_results": {"notes": ["Where the gap without exact exchange is narrow or closed, as it is here, HSE06's electronic permittivity can be far off.", "The remaining notes are on the crystal's structure and ground state.", "Without a U, the gap in r²SCAN of a compound with moments on an open d shell can be several times too narrow."]}, "run_times": {"this_property": ["HSE06 single point (10 atoms, 4×4×4 k-mesh, spin-polarised): 15 s on 16 vCPUs (AMD EPYC).", "HSE06 DFPT permittivity and Born charges with their ground state (10 atoms, 4×4×4 k-mesh, further k-points of its own for the field's response, spin-polarised): 5.8 min on 32 vCPUs (Intel Xeon).", "Together these used 3.2 vCPU-hours."]}}